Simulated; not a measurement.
{"formula": "Ag2Bi2PdO6", "space_group": "C2/m", "property": "spin–orbit splittings at the band edges", "method": {"name": "r²SCAN with spin–orbit coupling", "program": "dft", "known_error": "In our tests on 11 semiconductors with no atom heavier than tellurium, r²SCAN's split-off energies were typically 5% under the measured ones (in Carrier and Wei, arXiv:cond-mat/0403409), while its gaps are usually too narrow, and its spin splittings have had only one test against measurement (Sakano et al., arXiv:1205.3005)."}, "notes": ["The bands, and so the gap, were made self-consistent with spin–orbit coupling, with no atom moved.", "The crystal has an inversion, which with time reversal keeps every level twofold, so no band's spins are split.", "Coordinates of k are in the reciprocal axes of the conventional cell.", "The remaining notes are on the crystal's structure and ground state.", "r²SCAN puts Cu's and Ag's filled d levels too high, so such a compound's gap is typically 0.8 to 1.5 eV too narrow, and can close."], "structure": {"cell": {"a": 5.729, "b": 10.833, "c": 6.19, "beta": 94.27}, "sites": [["Ag", "4g", 0, 0.1335, 0], ["Bi", "4h", 0, 0.3434, 0.5], ["Pd", "2c", 0, 0, 0.5], ["O", "4i", 0.3211, 0, 0.6614], ["O", "8j", 0.1304, 0.136, 0.3197]], "relaxed_in": "r²SCAN", "starting_structure": "a calculated one from the Alexandria database"}, "values": {"r²SCAN_gap_without_the_coupling_eV": 0.57, "r²SCAN_gap_with_the_coupling_eV": 0.53, "valence_top_at": "near k = (0.28, 0.05, −0.31)", "conduction_bottom_at": "zone-boundary point k = (0, 1, 0.5)", "valence_spin_splitting_meV": 0, "valence_spin_splitting_coefficient_α_eV_Å": 0, "conduction_spin_splitting_meV": 0, "conduction_spin_splitting_coefficient_α_eV_Å": 0}, "ground_state": {"method": "r²SCAN", "program": "dft", "energy_above_hull_meV_per_atom": 140, "magnetic_order": "none"}, "notes_on_the_results": {"notes": ["Without the coupling, neither edge is a threefold level that lies clear of the other bands, so no split-off energy is given."]}, "run_times": {"this_property": ["r²SCAN+SOC single point with band energies (11 atoms, 90 k-points, with a search for the band edges over many further k-points): 15 s on 16 vCPUs (AMD EPYC)."]}}